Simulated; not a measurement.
{"formula": "LiInRh4O8", "space_group": "F-43m", "property": "lattice thermal conductivity", "of": {"temperature_K": 300}, "method": {"name": "the phonons' Boltzmann equation with three-phonon, four-phonon and isotope scattering, and wave-like tunnelling between branches, on forces from r²SCAN", "program": "The DFT code, phono3py 4.13 and FourPhonon 1.3, with our own scripts for the force constants", "known_error": "In our test of r²SCAN near 300 K on 44 crystals that are bonded in three dimensions, it lay typically 13% above single crystals' measured values and 50% above polycrystals', and one in ten was off by a factor of 2."}, "notes": ["The conductivity is a mean over directions, for the perfect lattice as it is at 0 K, whether or not that survives to this temperature.", "The force constants were fitted to the forces in 56 randomly displaced supercells, with Born charges found by perturbation theory with r²SCAN.", "The strongest bonds set the cubic forces' share, which says little of a loosely held atom.", "The carriers' medians are weighted by the heat that each mode carries, and that of the free path needn't be the product of the other two. These medians follow whichever modes still carry the heat, so more scattering can raise them.", "Branches are counted from the lowest at each wavevector.", "The phonons' mesh has 729 wavevectors, and a listed mode's share of the heat is that of all its equivalent wavevectors together. The modes nearest Γ also stand for the longer waves that the mesh misses, so their shares, and those of the lowest frequencies, depend on the mesh.", "Tunnelling between branches is in the conductivity, and is left out of the shares of the heat and of the medians.", "The grains' walls are taken to scatter every phonon.", "The crystal is taken as perfectly ordered, and any mixing of its elements on one kind of site, as in a solid solution, would usually lower the conductivity, and greatly if their masses differ widely.", "An element's sites are numbered in the order in which the structure lists them.", "Wavevectors q are in the reciprocal axes of the conventional cell.", "The remaining notes are on the crystal's structure and ground state.", "The gap of an oxide of Zn, Cd, In or tetravalent Sn in r²SCAN is often half the real one."], "structure": {"cell": {"a": 8.648}, "sites": [["Li", "4a", 0, 0, 0], ["In", "4c", 0.25, 0.25, 0.25], ["Rh", "16e", 0.6272, 0.6272, 0.6272], ["O", "16e", 0.3885, 0.3885, 0.3885], ["O", "16e", 0.8615, 0.8615, 0.8615]], "relaxed_in": "r²SCAN", "starting_structure": "a calculated one from the Materials Cloud three-dimensional crystals database, as copied in the data set Massive Atomic Diversity"}, "values": {"conductivity_W_per_m_K": 30, "isotopically_pure_conductivity_W_per_m_K": 30, "conductivity_in_100_nm_grains_W_per_m_K": 13, "frequency_below_which_heat_is_carried_in_100_nm_grains_cm-1": {"50%": 97, "90%": 241}, "percent_of_heat_by_the_lowest_three_branches_in_100_nm_grains": 64, "lattice_thermal_diffusivity_mm2_per_s": 11, "isochoric_heat_capacity_MJ_per_m3_K": 2.66, "heat_carriers": {"median_free_path_nm": 130, "median_speed_km_per_s": 3.0, "median_lifetime_ps": 36, "percent_of_heat_capacity_that_carries_half_the_heat": 1.4}, "frequency_below_which_heat_is_carried_cm-1": {"50%": 71, "90%": 196}, "percent_of_heat_by_frequency_cm-1": {"0 to 25": 6, "25 to 50": 28, "50 to 75": 20, "75 to 100": 18, "100 to 125": 8, "125 to 150": 5, "150 to 175": 2, "175 to 200": 3, "200 to 225": 3, "225 to 250": 3, "over 250": 4}, "percent_of_heat_by_branch": {"1": 26, "2": 30, "3": 25, "4": 2, "5": 2, "6": 2, "7 to 42": 13}, "modes_that_carry_the_most_heat": [{"branch": 3, "at": "q = (1/9, 1/9, 1/9)", "equivalent_wavevectors": 8, "frequency_cm-1": 44, "speed_km_per_s": 5.9, "lifetime_ps": 110, "percent_of_heat": 6.4}, {"branch": 1, "at": "q = (1/3, 1/9, 1/9)", "equivalent_wavevectors": 24, "frequency_cm-1": 40, "speed_km_per_s": 3.1, "lifetime_ps": 100, "percent_of_heat": 3.5}, {"branch": 3, "at": "q = (1/3, 1/9, 1/9)", "equivalent_wavevectors": 24, "frequency_cm-1": 81, "speed_km_per_s": 5.4, "lifetime_ps": 31, "percent_of_heat": 3.3}, {"branch": 2, "at": "q = (1/3, 1/9, 1/9)", "equivalent_wavevectors": 24, "frequency_cm-1": 41, "speed_km_per_s": 2.9, "lifetime_ps": 100, "percent_of_heat": 3.2}, {"branch": 1, "at": "q = (1/9, 1/9, 1/9)", "equivalent_wavevectors": 8, "frequency_cm-1": 19, "speed_km_per_s": 2.6, "lifetime_ps": 260, "percent_of_heat": 3.1}, {"branch": 2, "at": "q = (1/9, 1/9, 1/9)", "equivalent_wavevectors": 8, "frequency_cm-1": 19, "speed_km_per_s": 2.6, "lifetime_ps": 260, "percent_of_heat": 3.1}, {"branch": 2, "at": "q = (2/9, 2/9, 0)", "equivalent_wavevectors": 12, "frequency_cm-1": 36, "speed_km_per_s": 3.0, "lifetime_ps": 170, "percent_of_heat": 3.0}, {"branch": 3, "at": "q = (2/9, 2/9, 0)", "equivalent_wavevectors": 12, "frequency_cm-1": 70, "speed_km_per_s": 5.5, "lifetime_ps": 47, "percent_of_heat": 2.8}], "heat_capacity_weighted_anharmonic_linewidth_percent_of_frequency": 0.79, "cubic_forces_at_classical_thermal_displacements_percent_of_harmonic": 15, "four_phonon_percent_of_heat_carrying_phonons_scattering": 4, "tunnelling_percent_of_conductivity": 1}, "ground_state": {"method": "r²SCAN", "program": "dft", "energy_above_hull_meV_per_atom": 5, "magnetic_order": "none"}, "notes_on_the_results": {"notes": ["The conductivity would be 5% higher without four-phonon scattering, and unchanged in the relaxation-time approximation.", "Our own correction for the longest sound waves, which phono3py's mesh samples poorly, gives 11% of the conductivity.", "By the fitted force constants, the lowest optical mode at Γ is 155 cm⁻¹, with 73% of its kinetic energy on In and 19% on Rh; and the lowest mode of the waves that double the cell, at L, is 80 cm⁻¹, moving the atoms mostly across the wavevector, with 56% of its kinetic energy on Rh, 26% on In and 19% on O (11% on O1). A mode can be low because its atoms are heavy, so these shares needn't show which atom is held most loosely.", "A separate calculation of its harmonic spectrum, by frozen waves, found no imaginary mode at its own wavevectors."]}, "run_times": {"this_property": ["Drawing of randomly displaced supercells: 2 s on 4 vCPUs (AMD EPYC).", "r²SCAN single point, 52 runs: from 7 s (56 atoms, 9 k-points) to 31 s (70 atoms, 3×3×3 k-mesh) on 16 vCPUs (AMD EPYC), summing to 11 min.", "r²SCAN single point, 8 runs (42 atoms, 12 k-points): 19 to 23 s each on 4 vCPUs (AMD EPYC), summing to 2.8 min.", "r²SCAN DFPT permittivity and Born charges with their ground state (14 atoms, 5×5×5 k-mesh, further k-points of its own for the field's response): 21 s on 16 vCPUs (AMD EPYC).", "phono3py and FourPhonon, phonon Boltzmann transport with three-phonon scattering and randomly sampled four-phonon processes, after a fit of force constants to given forces (14 atoms, 729 three-phonon q-points): 2.1 min on 16 vCPUs (AMD EPYC).", "Together these used 3.7 vCPU-hours."]}}